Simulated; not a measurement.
{"formula": "Na2Li2OsO6", "space_group": "P-31m", "property": "refractive index and optical absorption", "method": {"name": "r²SCAN by independent particles, moved to HSE06's gap, without excitons, local fields, phonons or spin–orbit coupling", "program": "dft", "known_error": "In our tests on 54 crystals with direct gaps over 1.2 eV, it missed the refractive index measured below the gap by 3% on average, while Abbe numbers were about a quarter too high, and absorption near the edge was often only half the measured."}, "notes": ["If p, d or f levels of Os form a band edge, spin–orbit coupling mixes them, which can brighten a weak or forbidden transition, though not one that parity forbids.", "The onsets share the error of HSE06's gap. In our tests on 13 compounds of Ru, Rh or Os without moments, to which it gave under 2.3 eV, HSE06's gap was always wider than the measured one, by 0.35 eV on average.", "The remaining notes are on the crystal's structure and ground state.", "The gap in r²SCAN is typically 20 to 30% too narrow, by our tests."], "caution": "Some of these results are doubtful; see the notes after them.", "values": {"refractive_index_at_long_wavelengths": 2.43, "electronic_permittivity": 5.89, "refractive_index_at_589_nm": 2.78, "refractive_index_at_589_nm_by_polarisation": {"across c": 2.87, "along c": 2.61}, "birefringence_at_long_wavelengths": 0.141, "birefringence_at_589_nm": 0.254, "abbe_number": null, "onset_of_direct_absorption_at_1_per_μm_eV": 2.67, "onset_above_band_gap_eV": 0.18, "onset_of_direct_absorption_at_10_per_μm_eV": 2.84, "direct_absorption_at_589_nm_per_μm": 0, "efficiency_of_an_ideal_solar_cell_0.5_μm_thick_by_direct_absorption_percent": 8.8}, "structure": {"cell": {"a": 5.036, "c": 5.302}, "sites": [["Na", "2c", "1/3", "2/3", 0], ["Li", "2d", "1/3", "2/3", 0.5], ["Os", "1b", 0, 0, 0.5], ["O", "6k", 0.3024, 0, 0.3014]], "relaxed_in": "r²SCAN", "starting_structure": "a calculated one from the Alexandria database"}, "ground_state": {"method": "r²SCAN", "program": "dft", "energy_above_hull_meV_per_atom": 11, "magnetic_order": "none"}, "notes_on_the_results": {"notes": ["Every transition is moved up by 0.90 eV, which makes the least direct gap 2.61 eV, as in HSE06. The band gap in HSE06 is 2.49 eV, and without phonons nothing is absorbed between the two.", "The transition across r²SCAN's least direct gap, at M, is forbidden or nearly so: its Kane energy 2|p|²/m is under 0.01 eV. No transition at that point up to 3.0 eV higher has a mean Kane energy of 1 eV.", "The polarisations' onsets lie close together: their spread, from where one reaches 1 per μm to where all do, is 0.02 eV.", "Up to 10 eV, the mean ε₂, smoothed by 0.1 eV, has peaks of 11 at 3.2 eV, 12 at 3.9 eV, 3.3 at 5.6 eV and 6.8 at 9.1 eV.", "The mean index rises by 0.4878 from 656 to 486 nm, for an Abbe number of 3.7, which doesn't count, since the crystal absorbs at or near those wavelengths.", "Sunlight (AM1.5G) offers 6.3 mA/cm² above the band gap of 2.49 eV, of which a film 500 nm thick on a mirror, with no reflection at its front, absorbs 4.4 by direct transitions. With only the radiative loss of a perfect absorber with that gap, a film's efficiency would be 8.8%.", "Spin–orbit coupling, which is left out, narrows the least direct gap by 0.09 eV, and may move the onsets by as much."]}, "run_times": {"this_property": ["HSE06 single point with band energies (11 atoms, 96 k-points, bands at 4 k-points): 14 s on 16 vCPUs (Intel Xeon).", "r²SCAN single point with independent-particle optics (11 atoms, 150 k-points, 75-point k-mesh for the optics, 72 bands, k·p interpolation between the k-points): 13 s on 4 vCPUs (AMD EPYC).", "r²SCAN single point with independent-particle optics (11 atoms, 150 k-points, 1 k-point for the optics, 21 empty bands): 4 s on 4 vCPUs (AMD EPYC).", "Together these used 4.9 vCPU-minutes."]}}